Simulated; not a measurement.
{"formula": "Sr2Cu4Ga3Al", "space_group": "P-4m2", "property": "electric field gradients and quadrupole couplings", "method": {"name": "r²SCAN", "program": "dft", "known_error": "In our tests on 74 crystals, 83 quadrupole couplings of various elements lay typically 10% from the measured ones, and within 25% four times in five, though small ones can be far off."}, "notes": ["The gradients are for atoms at rest. Vzz is the tensor's principal value of largest size. A coupling is the size of eQVzz/h, for the isotope's tabulated quadrupole moment Q (Stone, IAEA, INDC(NDS)-0833, 2021). A site's number counts its element's sites in the structure's order."], "caution": "Some of these results are doubtful; see the notes after them.", "structure": {"cell": {"a": 4.268, "c": 10.324}, "sites": [["Sr", "2g", 0, 0.5, 0.2456], ["Cu", "1a", 0, 0, 0], ["Cu", "1b", 0.5, 0.5, 0], ["Cu", "2g", 0, 0.5, 0.6305], ["Ga", "1c", 0.5, 0.5, 0.5], ["Ga", "2g", 0, 0.5, 0.8817], ["Al", "1d", 0, 0, 0.5]], "relaxed_in": "r²SCAN", "starting_structure": "a calculated one from the Alexandria database"}, "values": {"sites": {"Sr": {"Vzz_1e21_V_per_m2": 0.97, "asymmetry": 0.67, "isotope": "87Sr", "quadrupole_coupling_size_MHz": 7.12, "highest_NQR_line_MHz": 1.14}, "Cu1": {"Vzz_1e21_V_per_m2": 1.72, "asymmetry": 0.0, "Vzz_axis": "along c", "isotope": "63Cu", "quadrupole_coupling_size_MHz": 9.16, "highest_NQR_line_MHz": 4.58}, "Cu2": {"Vzz_1e21_V_per_m2": 1.67, "asymmetry": 0.0, "Vzz_axis": "along c", "isotope": "63Cu", "quadrupole_coupling_size_MHz": 8.91, "highest_NQR_line_MHz": 4.45}, "Cu3": {"Vzz_1e21_V_per_m2": 0.55, "asymmetry": 0.38, "Vzz_axis": "at right angles to c", "isotope": "63Cu", "quadrupole_coupling_size_MHz": 2.91, "highest_NQR_line_MHz": 1.49}, "Ga1": {"Vzz_1e21_V_per_m2": -2.54, "asymmetry": 0.0, "isotope": "69Ga", "quadrupole_coupling_size_MHz": 10.5, "highest_NQR_line_MHz": 5.25}, "Ga2": {"Vzz_1e21_V_per_m2": 1.29, "asymmetry": 0.11, "isotope": "69Ga", "quadrupole_coupling_size_MHz": 5.35, "highest_NQR_line_MHz": 2.68}, "Al": {"Vzz_1e21_V_per_m2": -1.37, "asymmetry": 0.0, "isotope": "27Al", "quadrupole_coupling_size_MHz": 4.87, "highest_NQR_line_MHz": 1.46}}}, "ground_state": {"method": "r²SCAN", "program": "dft", "energy_above_hull_meV_per_atom": 71, "magnetic_order": "none"}, "notes_on_the_results": {"notes": ["At Cu3, a coarser mesh of k-points changes the gradient by 16%.", "By Löwdin's projections, Cu1's d orbitals hold 9.70 electrons, and dxy + dx²−y² − (dxz + dyz)/2 − dz² is −0.01, with z along the axis of Vzz; Cu2's d orbitals hold 9.70 electrons, and dxy + dx²−y² − (dxz + dyz)/2 − dz² is −0.01, with z along the axis of Vzz; Cu3's d orbitals hold 9.71 electrons, and dxy + dx²−y² − (dxz + dyz)/2 − dz² is +0.01, with z along the axis of Vzz. These counts move charge from anions to cations, so they compare only between sites with like neighbours, and to about 0.03 electron. A positive imbalance makes Vzz more positive, but uneven p orbitals, which aren't counted, often outweigh it.", "At Sr, Ga1, Ga2 and Al, a coarser mesh of k-points may change the gradient by up to a quarter, or by 0.04 × 10²¹ V/m² where it is small."]}, "run_times": {"this_property": ["r²SCAN single point with electric field gradients (10 atoms, 2,250 k-points): 69 s on 16 vCPUs (Intel Xeon).", "r²SCAN single point with electric field gradients (10 atoms, 968 k-points): 89 s on 4 vCPUs (Intel Xeon).", "r²SCAN single point (10 atoms, 486 k-points): 86 s on 4 vCPUs (Intel Xeon).", "Together these used 30 vCPU-minutes."]}}